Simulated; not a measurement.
{"formula": "CaYPdCu", "space_group": "Amm2", "property": "Bader charges", "method": {"name": "r²SCAN, with Bader's analysis of the density", "program": "our DFT code", "known_error": "In our tests on over 100 crystals, our DFT code's and VASP's mean charges of an element differed by 0.01 e in the median, and by about 0.3 e at most, in perchlorates, where our DFT code's match a calculation with all the electrons."}, "notes": ["A Bader charge is not an oxidation state: in a salt it's usually smaller, and in an alloy it also counts how the atoms share the space.", "Our own script averages the atoms' charges, and gives any maximum of the density on a bond between two like atoms of a non-metal or metalloid to those atoms.", "Electrons between the atoms, as in an electride, count as an atom's unless the density has a maximum there."], "structure": {"cell": {"a": 4.313, "b": 3.898, "c": 10.773}, "sites": [["Ca", "2a", 0, 0, 0], ["Y", "2b", 0.5, 0, 0.2791], ["Pd", "2a", 0, 0, 0.7177], ["Cu", "2b", 0.5, 0, 0.5737]], "relaxed_in": "r²SCAN", "starting_structure": "a calculated one from the Alexandria database"}, "values": {"mean_charges_e": {"Ca": 1.32, "Y": 1.57, "Pd": -1.71, "Cu": -1.19}, "mean_basin_volumes_Å3": {"Ca": 14.6, "Y": 18.2, "Pd": 31.1, "Cu": 26.7}}, "ground_state": {"method": "r²SCAN", "program": "our DFT code", "energy_above_hull_meV_per_atom": 41, "magnetic_order": "none"}, "run_times": {"this_property": ["Our DFT code, r²SCAN single point with Bader charges (4 atoms, 2,352 k-points): 52 s on 4 vCPUs (AMD EPYC)."]}}